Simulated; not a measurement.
{"material": "amorphous Sc₀.₆Zr₀.₄O₁.₇ on SiGe", "family": "amorphous insulators on silicon, germanium and other cubic channels", "design": {"channel": "SiGe", "host": "Sc", "guest": "Zr", "share": 0.4, "nitrogen": 0}, "what": "one cell of amorphous Sc₀.₆Zr₀.₄O₁.₇", "formula": "Sc24Zr16O68", "method": "Quenched from the melt with the learned potential PET-MAD, which also gave the vibrations, and relaxed with its cell in r²SCAN (our DFT code). The gap with vibrations is from one snapshot, so its difference from the gap at rest is noisy. A gap is at Γ. It passes over one filled level for every 20 anions, and up to as many empty ones that are spread over fewer than ten atoms. The optical permittivity is from r²SCAN in VASP.", "check_against_measurements": {"summary": "This method failed its check, against internal photoemission from one group on 12 channels and photoemission from seven groups on silicon. Between channels, a change in the insulator's conduction edge over the channel's valence edge was 0.68 eV off (root mean square), where 0.5 was allowed and predicting no change gives 0.70. A change of insulator was 0.69 eV off for electrons, against 0.64, and 0.87 for holes, against 0.92. Without silica, both were about twice as far off as predicting no change. Against internal photoemission, the conduction edges of insulators other than silica lay 0.5 eV too low on silicon, on average, and 0.5 eV too high on germanium. Barriers for holes were 0.7 eV too high on average, and Al₂O₃'s and HfO₂'s on silicon 0.9 to 2.3 eV too high. Nine of the alloy channels weren't compared, SiGe among them. The channel's gap, which the barrier for electrons subtracts, is unchecked, as are the density, the permittivity and the bonds.", "properties": {}}, "caveats": ["By our own rule, a cell is partly crystallised if its cations' strongest Bragg peak is over half a perfect crystal's. Glassy ones have 0.15 to 0.4 of it, and some lie between.", "The hybrid's gaps of these glasses can miss those of real films by about 2 eV either way. Silica's is 9.9 eV against a measured 8.9 (Afanas'ev and Stesmans, 2000)."], "quench_ps": 13.8, "partly_crystallised": false, "density_g_cm3": 4.244, "optical_permittivity_zz": 4.251, "gap_ev": {"r2scan": 4.247, "hse06": 5.412, "dielectric_dependent_pbe0": 6.036, "dielectric_dependent_pbe0_with_vibrations": 5.919}, "cations": {"Sc": {"anions_around": 5.833, "median_bond_angstrom": 2.105}, "Zr": {"anions_around": 6.188, "median_bond_angstrom": 2.12}}, "largest_force_left_ev_angstrom": 0.026, "structure_from_learned_potential": {"lattice_angstrom": [[11.257, 0.0, 0.0], [0.0, 11.257, 0.0], [0.0, 0.0, 11.257]], "sites_fractional": [["Sc", 0.6997, 0.6344, 0.1208], ["O", 0.8891, 0.3306, 0.8535], ["O", 0.0888, 0.7176, 0.155], ["Sc", 0.5679, 0.04, 0.3785], ["Zr", 0.2157, 0.8282, 0.0317], ["O", 0.82, 0.5336, 0.2101], ["O", 0.636, 0.7292, 0.9739], ["Zr", 0.6879, 0.8909, 0.9395], ["O", 0.0477, 0.4203, 0.6593], ["O", 0.1757, 0.6938, 0.9259], ["O", 0.069, 0.725, 0.4845], ["O", 0.0428, 0.8888, 0.0039], ["O", 0.4899, 0.3425, 0.2418], ["O", 0.172, 0.2331, 0.2333], ["Zr", 0.3369, 0.8958, 0.2875], ["Sc", 0.9015, 0.3428, 0.5417], ["Zr", 0.5315, 0.7106, 0.4109], ["O", 0.6521, 0.8703, 0.7551], ["Sc", 0.5236, 0.9287, 0.6488], ["Sc", 0.3644, 0.1662, 0.5229], ["O", 0.4738, 0.5713, 0.3188], ["Sc", 0.3814, 0.6344, 0.6518], ["Sc", 0.8619, 0.5038, 0.8208], ["Zr", 0.9782, 0.0545, 0.9533], ["O", 0.3268, 0.4421, 0.7126], ["O", 0.3007, 0.9828, 0.1256], ["O", 0.8698, 0.7155, 0.0664], ["Zr", 0.6881, 0.2855, 0.3131], ["O", 0.4731, 0.7757, 0.5822], ["O", 0.9802, 0.0646, 0.4171], ["O", 0.872, 0.5355, 0.521], ["O", 0.1622, 0.3863, 0.8764], ["Sc", 0.4998, 0.3606, 0.0607], ["Sc", 0.2285, 0.038, 0.726], ["O", 0.3327, 0.7428, 0.3888], ["Zr", 0.7126, 0.2864, 0.8849], ["O", 0.0761, 0.1951, 0.9762], ["O", 0.7336, 0.4771, 0.9332], ["O", 0.9779, 0.5591, 0.9415], ["Zr", 0.6849, 0.5255, 0.5812], ["Sc", 0.7673, 0.1141, 0.1163], ["O", 0.6526, 0.1109, 0.2488], ["Sc", 0.217, 0.3781, 0.5869], ["Sc", 0.0422, 0.2728, 0.7926], ["Zr", 0.9811, 0.5636, 0.1277], ["Zr", 0.1645, 0.6812, 0.3303], ["O", 0.2462, 0.5398, 0.2521], ["Sc", 0.0331, 0.8941, 0.4455], ["O", 0.5314, 0.3874, 0.8813], ["O", 0.2046, 0.6367, 0.7006], ["Zr", 0.2568, 0.5376, 0.8659], ["Sc", 0.3494, 0.2174, 0.2579], ["Sc", 0.4341, 0.2905, 0.7699], ["O", 0.3067, 0.3192, 0.416], ["Sc", 0.6419, 0.2159, 0.5894], ["O", 0.325, 0.4693, 0.0256], ["O", 0.6772, 0.6964, 0.2844], ["O", 0.0141, 0.567, 0.3152], ["O", 0.2233, 0.2072, 0.6322], ["O", 0.8877, 0.8936, 0.5852], ["O", 0.843, 0.2472, 0.2237], ["O", 0.7696, 0.9307, 0.094], ["O", 0.3798, 0.0259, 0.6323], ["O", 0.0504, 0.0708, 0.7878], ["O", 0.8566, 0.8579, 0.8502], ["O", 0.8092, 0.1155, 0.9356], ["O", 0.3388, 0.7577, 0.1464], ["O", 0.3644, 0.2249, 0.0744], ["O", 0.5152, 0.875, 0.3337], ["O", 0.3359, 0.1595, 0.8405], ["Zr", 0.0608, 0.5995, 0.6061], ["O", 0.4213, 0.6245, 0.8226], ["O", 0.2743, 0.9366, 0.8931], ["Zr", 0.9987, 0.1765, 0.2864], ["Zr", 0.3823, 0.0599, 0.9794], ["O", 0.1583, 0.8761, 0.3144], ["O", 0.6595, 0.4398, 0.4134], ["O", 0.0172, 0.3157, 0.406], ["O", 0.1786, 0.5189, 0.4798], ["O", 0.4705, 0.2911, 0.6001], ["O", 0.6212, 0.0327, 0.5471], ["O", 0.9079, 0.8011, 0.3263], ["O", 0.71, 0.7009, 0.5116], ["O", 0.6531, 0.2594, 0.0529], ["O", 0.9535, 0.0546, 0.1471], ["O", 0.7068, 0.613, 0.7415], ["Sc", 0.1389, 0.4132, 0.3186], ["Sc", 0.1879, 0.3182, 0.0418], ["O", 0.7397, 0.3765, 0.6621], ["O", 0.5044, 0.548, 0.5489], ["O", 0.5438, 0.9966, 0.9637], ["O", 0.3751, 0.0669, 0.359], ["Sc", 0.9733, 0.0508, 0.6196], ["O", 0.7745, 0.2378, 0.4602], ["Sc", 0.5837, 0.5727, 0.889], ["Sc", 0.4732, 0.4169, 0.4141], ["Zr", 0.8359, 0.6421, 0.3656], ["Sc", 0.3891, 0.5857, 0.1618], ["O", 0.9357, 0.2148, 0.6512], ["O", 0.9397, 0.6684, 0.7345], ["O", 0.6092, 0.1966, 0.768], ["O", 0.5448, 0.2183, 0.4201], ["Sc", 0.928, 0.8598, 0.1591], ["O", 0.1266, 0.9697, 0.5882], ["O", 0.0727, 0.4125, 0.138], ["Zr", 0.7955, 0.7852, 0.6859], ["Sc", 0.9816, 0.7344, 0.9087], ["O", 0.5484, 0.5389, 0.0771]]}, "structure_after_r2scan": {"lattice_angstrom": [[10.941, -0.147, -0.091], [-0.147, 11.367, 0.031], [-0.091, 0.031, 11.41]], "sites_fractional": [["Sc", 0.696, 0.6547, 0.1261], ["O", 0.8915, 0.321, 0.8516], ["O", 0.0929, 0.7137, 0.1566], ["Sc", 0.5698, 0.0437, 0.3829], ["Zr", 0.2245, 0.8269, 0.0299], ["O", 0.8099, 0.5418, 0.2096], ["O", 0.6374, 0.7323, 0.9678], ["Zr", 0.6898, 0.8962, 0.9357], ["O", 0.0461, 0.4201, 0.6598], ["O", 0.1811, 0.6927, 0.9277], ["O", 0.0641, 0.7228, 0.4839], ["O", 0.0486, 0.8877, 0.0073], ["O", 0.495, 0.3479, 0.2405], ["O", 0.1715, 0.2353, 0.2325], ["Zr", 0.3393, 0.8962, 0.2851], ["Sc", 0.901, 0.3415, 0.5403], ["Zr", 0.5308, 0.7136, 0.4141], ["O", 0.653, 0.873, 0.7541], ["Sc", 0.5238, 0.933, 0.6477], ["Sc", 0.3586, 0.1682, 0.5203], ["O", 0.4779, 0.5746, 0.3166], ["Sc", 0.3822, 0.6332, 0.6531], ["Sc", 0.8711, 0.4937, 0.818], ["Zr", 0.9779, 0.0483, 0.9524], ["O", 0.3235, 0.4434, 0.7112], ["O", 0.3061, 0.9807, 0.1242], ["O", 0.8721, 0.715, 0.0655], ["Zr", 0.6825, 0.2876, 0.3091], ["O", 0.4732, 0.778, 0.5846], ["O", 0.9799, 0.0604, 0.4169], ["O", 0.8755, 0.5347, 0.5219], ["O", 0.1612, 0.3835, 0.8772], ["Sc", 0.5, 0.3639, 0.0585], ["Sc", 0.2296, 0.0392, 0.7302], ["O", 0.3351, 0.7425, 0.3873], ["Zr", 0.7097, 0.2817, 0.8848], ["O", 0.0785, 0.1895, 0.9739], ["O", 0.7355, 0.4656, 0.9212], ["O", 0.9801, 0.5573, 0.9449], ["Zr", 0.6856, 0.5253, 0.5813], ["Sc", 0.7606, 0.1093, 0.1168], ["O", 0.6399, 0.1148, 0.2445], ["Sc", 0.2141, 0.3792, 0.5827], ["Sc", 0.0466, 0.2646, 0.7899], ["Zr", 0.9769, 0.5631, 0.1296], ["Zr", 0.1632, 0.6799, 0.3326], ["O", 0.247, 0.5417, 0.2555], ["Sc", 0.0353, 0.893, 0.4483], ["O", 0.5238, 0.3838, 0.8818], ["O", 0.2045, 0.6369, 0.7048], ["Zr", 0.2559, 0.5365, 0.8656], ["Sc", 0.3555, 0.2172, 0.2601], ["Sc", 0.4263, 0.2915, 0.7639], ["O", 0.3021, 0.321, 0.4133], ["Sc", 0.6392, 0.2211, 0.5882], ["O", 0.3228, 0.469, 0.0289], ["O", 0.6771, 0.7065, 0.2904], ["O", 0.0108, 0.5622, 0.3156], ["O", 0.2216, 0.2107, 0.6367], ["O", 0.8859, 0.8899, 0.5857], ["O", 0.8403, 0.2428, 0.2238], ["O", 0.7679, 0.9232, 0.0965], ["O", 0.382, 0.0351, 0.6343], ["O", 0.047, 0.0689, 0.7862], ["O", 0.8626, 0.8581, 0.8512], ["O", 0.8028, 0.1033, 0.9374], ["O", 0.3489, 0.7585, 0.147], ["O", 0.3636, 0.2261, 0.078], ["O", 0.5188, 0.88, 0.3418], ["O", 0.3311, 0.161, 0.844], ["Zr", 0.0582, 0.5985, 0.605], ["O", 0.4244, 0.6201, 0.8228], ["O", 0.2797, 0.9375, 0.8934], ["Zr", 0.9977, 0.1734, 0.2879], ["Zr", 0.3847, 0.066, 0.9818], ["O", 0.1582, 0.8745, 0.3162], ["O", 0.6605, 0.438, 0.4174], ["O", 0.0208, 0.3119, 0.4089], ["O", 0.1823, 0.5238, 0.4827], ["O", 0.4684, 0.2976, 0.5955], ["O", 0.6243, 0.0394, 0.5499], ["O", 0.9112, 0.7996, 0.3237], ["O", 0.7148, 0.6982, 0.5141], ["O", 0.6507, 0.2562, 0.0503], ["O", 0.954, 0.0533, 0.1478], ["O", 0.7043, 0.611, 0.74], ["Sc", 0.1395, 0.4118, 0.3168], ["Sc", 0.1845, 0.3194, 0.0443], ["O", 0.7434, 0.3764, 0.6571], ["O", 0.501, 0.5518, 0.5436], ["O", 0.5483, 0.0028, 0.9658], ["O", 0.3692, 0.0646, 0.3597], ["Sc", 0.9703, 0.0497, 0.6157], ["O", 0.7701, 0.237, 0.4553], ["Sc", 0.5895, 0.5721, 0.8898], ["Sc", 0.4706, 0.4239, 0.411], ["Zr", 0.8368, 0.6426, 0.3677], ["Sc", 0.3899, 0.5861, 0.1607], ["O", 0.9342, 0.2119, 0.6466], ["O", 0.9426, 0.6667, 0.7372], ["O", 0.6034, 0.1982, 0.7637], ["O", 0.5338, 0.218, 0.4163], ["Sc", 0.9341, 0.8605, 0.1602], ["O", 0.1287, 0.971, 0.5898], ["O", 0.0676, 0.412, 0.1396], ["Zr", 0.7955, 0.7826, 0.69], ["Sc", 0.9833, 0.7315, 0.9116], ["O", 0.5542, 0.542, 0.0748]]}, "run_times": ["r²SCAN and HSE06 on the channel's crystal in our DFT code (8 atoms): 40 s on 16 vCPUs (AMD EPYC).", "melt, quench and vibrations of the glass with PET-MAD, 6 runs (108 atoms): 1,836 to 2,384 s each on 4 vCPUs (AMD EPYC).", "r²SCAN relaxation of the glass in our DFT code, 6 runs (108 atoms): 117 to 609 s each on 16 vCPUs (AMD EPYC, Intel Xeon).", "levels of the glass in our DFT code, once with HSE06 and twice with dielectric-dependent PBE0, 6 runs (108 atoms): 247 to 283 s each on 16 vCPUs (AMD EPYC).", "melt and quench of the insulator on the channel with PET-MAD, 10 runs (220 atoms): 506 to 2,006 s each on 16 vCPUs (AMD EPYC, Intel Xeon).", "r²SCAN relaxation of the stack in our DFT code, 10 runs (220 atoms): 151 to 475 s each on 16 vCPUs (AMD EPYC, Intel Xeon)."]}